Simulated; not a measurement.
{"material": "amorphous SiO₂/largely crystalline HfO₂ with an oxide layer of 75% Ge and 25% Gd", "family": "dipole layers between amorphous silica and largely crystalline hafnia", "design": {"dopant": "Gd", "codopant": "Ge", "share": 75}, "added_cations_1e14_per_cm2": {"Gd": 1.81, "Ge": 5.44}, "method": "Learned potentials made this structure. NEP89 quenched the two films, and PET-MAD relaxed them, and then, with every mass set to 25 u, melted the middle of the stack at 5000 K, held it at 3200 K for 4.5 ps, cooled it to 1400 K in 9 ps and then to 100 K, and relaxed it. r²SCAN in VASP at 420 eV (PAW, Γ point, dipole correction) then relaxed it for up to 12 steps, towards 0.12 eV/Å. Atoms tagged 0 stayed where the potentials put them, and those tagged 2 moved as one body. A threshold shift is the vacuum step of a blank, which is the same stack with a layer of HfO₂, less this stack's. The learned potential is poor for open 4f shells, so it melted Y in place of Gd, and only the DFT relaxation tells the two apart. There Gd is trivalent, with its 4f electrons held in the core, so their levels are left out of the gap. Our DFT code has no PAW file of Eu, Gd or Yb with 4f in the core, so VASP calculated these cells. The undoped ones are our DFT code's.", "check_against_measurements": "This method missed its check: for six elements, differences between mean shifts were 0.32 V off, where 0.25 was allowed and predicting no change gives 0.44. That supports a large change's direction, and not its size. The other quantities are unchecked. Measured with Gd alone, in other stacks: about −0.35 V from a cap of unknown dose, though +0.11 V without the gate's silicon overlayer (Caraveo-Frescas et al., Applied Physics Letters, 2012). No measured shift was compared for Ge.", "limits": "There is no silicon channel, gate metal or fixed charge, and the layer was put at the interface by hand. The potentials have no explicit long-range electrostatics. PET-MAD's energies favour large dipoles more than r²SCAN's do, so it probably exaggerates differences between layers. The slab's free faces can set its gap. The melt's height is fixed by an assumed volume for each oxide, which the added thickness mostly repeats.", "note": "This is one small glass. Its step scatters from glass to glass by 0.6 to 1.2 V, depending on the layer, so only the mean of many is a prediction. A state's shares are of its weight inside VASP's PAW spheres, and another division would give other shares.", "zero_of_the_shifts": "The blank only adds HfO₂ to HfO₂, which should shift nothing, yet its vacuum step lies 0.26 ± 0.05 V from that of the stack with no layer, for an unknown cause. So the zero of these shifts is unsure by about that much, and those from the blank were mostly more negative than the measured ones. This layer's mean shift is negative from the blank and positive from the stack with no layer, so the calculation doesn't show which way it moves a threshold.", "threshold_shift_of_all_cells_V": {"mean": -0.176, "standard_error": 0.08, "cells": 125, "mean_from_the_stack_with_no_layer": 0.092}, "r2SCAN": {"vacuum_step_hafnia_less_silica_eV": -0.453, "slab_gap_eV": 3.148, "highest_filled_state_shares": {"O": 0.88, "Si": 0.0, "Hf": 0.07, "Ge": 0.0, "Gd": 0.05}, "lowest_empty_state_shares": {"O": 0.44, "Si": 0.02, "Hf": 0.11, "Ge": 0.43, "Gd": 0.01}, "threshold_shift_V": -0.321, "largest_force_left_eV_per_angstrom": 0.099, "dopants": {"Gd": {"effective_coordination_number": 4.44, "oxygen_bond_angstrom": 2.202, "share_of_its_oxygens_on_Si": 0.3, "share_of_its_oxygens_on_Hf": 0.6}, "Ge": {"effective_coordination_number": 4.08, "oxygen_bond_angstrom": 1.773, "share_of_its_oxygens_on_Si": 0.32, "share_of_its_oxygens_on_Hf": 0.37}}, "Si_O_Si_bridges": 42, "oxygens_on_one_Si": 12, "O_O_bonds": 0}, "structure_from_the_learned_potentials": {"cell_angstrom": [10.5, 10.5, 29.0], "elements": "O O O O O O Si O O O O Si O Si O O O O O O Si Si O O O Si O O Si Si O O Si O O O Si Si O O O Si O Si O Si O O O O O Si Si Si O O Si Si O Si O Si O Si O O O Si O O O Si O O O Hf O O O Hf Hf Hf O O O Hf Hf O O O O O O O O O O O Hf O O Hf O Hf O Hf O O Hf Hf O O Hf O O Hf Hf Hf O O O O O Hf Hf Hf O O O O O O Hf O O O Hf Hf O O Hf Hf O O Ge O Ge O Ge O O O O O O Gd Gd O Ge O Ge O O O Ge O O", "tags": "10001101011011010100010001101011110100110100101110011000110110110010001012112222121121221212222111111221211221212112211222212111121221121112221211111111111111111111111", "positions_angstrom": [[10.307, 6.036, 12.846], [0.661, 9.747, 8.096], [6.392, 0.08, 5.831], [7.056, 6.276, 7.721], [6.578, 2.537, 11.866], [6.84, 4.296, 9.803], [3.548, 4.322, 8.343], [9.249, 10.327, 14.754], [1.014, 5.761, 5.473], [1.938, 9.256, 10.543], [2.308, 7.971, 14.878], [2.032, 4.522, 5.772], [2.271, 6.749, 11.378], [6.966, 9.839, 9.742], [0.21, 8.219, 5.978], [8.788, 2.209, 9.427], [8.786, 9.761, 6.821], [3.627, 5.379, 9.56], [6.623, 9.384, 8.245], [3.448, 2.837, 8.99], [7.683, 5.137, 8.652], [7.164, 8.893, 12.366], [4.848, 4.446, 7.374], [6.923, 8.059, 5.896], [3.56, 4.6, 5.12], [10.194, 6.274, 9.456], [4.778, 6.557, 11.683], [0.083, 6.417, 7.884], [1.55, 10.267, 9.347], [8.781, 2.547, 7.845], [8.543, 10.239, 9.793], [0.722, 3.586, 12.534], [1.265, 7.968, 11.22], [6.59, 10.474, 12.778], [0.452, 0.403, 5.718], [8.841, 3.963, 11.65], [10.4, 6.648, 6.274], [6.131, 1.59, 6.398], [0.332, 5.067, 10.354], [0.544, 0.881, 9.974], [1.228, 3.154, 5.323], [10.251, 4.724, 11.879], [7.602, 1.926, 6.958], [0.953, 1.858, 6.284], [0.055, 7.645, 10.219], [5.069, 4.354, 5.767], [8.617, 6.066, 9.596], [6.701, 8.666, 10.82], [6.776, 5.133, 12.38], [2.431, 1.623, 6.894], [10.278, 2.245, 7.338], [9.445, 1.002, 10.291], [7.25, 3.973, 11.378], [3.51, 1.493, 8.086], [5.62, 2.829, 5.447], [5.017, 1.381, 7.552], [5.805, 1.093, 11.797], [5.782, 6.275, 12.93], [8.871, 6.285, 5.788], [3.509, 5.753, 11.128], [1.52, 0.562, 13.077], [7.275, 6.494, 6.129], [8.74, 8.93, 12.483], [9.661, 2.733, 16.779], [2.263, 4.556, 7.384], [8.531, 4.134, 7.714], [5.981, 0.56, 10.27], [10.399, 9.663, 6.65], [6.222, 5.468, 5.374], [3.064, 0.186, 8.895], [3.299, 4.432, 12.054], [7.186, 9.444, 6.71], [3.979, 1.427, 20.245], [4.069, 10.23, 23.868], [5.656, 6.564, 18.22], [9.399, 8.128, 19.668], [9.306, 2.584, 21.866], [7.565, 7.79, 23.822], [7.571, 10.233, 23.87], [5.816, 3.831, 23.45], [5.908, 2.726, 19.818], [7.568, 1.173, 22.345], [0.625, 9.122, 19.597], [9.157, 1.628, 17.944], [4.067, 2.537, 23.817], [2.219, 2.637, 19.757], [4.072, 6.418, 22.344], [9.318, 0.054, 22.056], [10.096, 7.614, 15.242], [4.066, 4.981, 23.876], [3.109, 9.23, 17.502], [2.312, 2.577, 21.865], [0.572, 4.977, 23.88], [9.313, 7.831, 21.864], [5.82, 0.054, 22.053], [7.664, 1.406, 20.196], [2.237, 6.636, 18.246], [0.858, 10.04, 16.221], [2.625, 2.88, 16.508], [7.546, 6.71, 20.168], [0.602, 1.504, 20.159], [5.821, 9.083, 23.442], [5.814, 2.581, 21.862], [3.96, 5.526, 18.408], [7.566, 4.982, 23.88], [9.327, 2.701, 19.738], [2.136, 4.068, 18.109], [0.562, 2.535, 23.82], [9.315, 3.832, 23.454], [5.896, 7.969, 19.733], [5.82, 5.302, 22.06], [7.716, 9.207, 19.784], [7.568, 6.421, 22.35], [7.534, 3.862, 19.525], [5.792, 1.466, 18.315], [2.322, 9.08, 23.443], [0.572, 6.415, 22.347], [7.506, 0.117, 18.189], [8.991, 9.176, 17.554], [2.328, 7.826, 21.858], [7.561, 2.539, 23.823], [4.075, 7.788, 23.816], [9.32, 5.305, 22.068], [2.28, 8.093, 19.745], [4.068, 1.168, 22.342], [0.586, 5.424, 18.664], [0.622, 6.655, 20.278], [9.553, 6.669, 18.244], [1.804, 5.479, 14.473], [0.577, 7.786, 23.814], [5.812, 9.39, 18.266], [2.32, 5.299, 22.057], [9.319, 9.084, 23.448], [3.968, 9.216, 20.012], [4.032, 6.651, 20.199], [0.57, 10.226, 23.873], [10.185, 10.206, 13.03], [4.228, 0.087, 18.576], [2.848, 1.591, 17.963], [2.316, 0.051, 22.054], [0.567, 1.167, 22.347], [2.318, 3.831, 23.45], [3.371, 0.301, 15.185], [5.821, 7.83, 21.858], [2.433, 9.374, 15.898], [6.877, 4.877, 16.312], [0.853, 7.023, 14.11], [2.782, 2.806, 14.297], [3.038, 1.1, 13.628], [4.285, 1.174, 12.387], [5.594, 2.772, 14.806], [9.344, 1.095, 11.897], [9.629, 4.046, 17.829], [0.714, 2.636, 16.316], [6.487, 7.714, 13.247], [7.303, 1.421, 14.725], [7.678, 5.538, 18.112], [7.068, 0.216, 16.32], [5.53, 4.391, 15.396], [4.304, 3.94, 19.552], [2.136, 4.186, 13.337], [0.503, 3.98, 20.049], [5.059, 5.667, 14.242], [4.1, 4.404, 16.541], [9.833, 9.201, 16.036], [8.725, 2.75, 15.523], [0.837, 8.386, 12.747]]}, "structure_after_r2SCAN": {"cell_angstrom": [10.5, 10.5, 29.0], "elements": "O O O O O O Si O O O O Si O Si O O O O O O Si Si O O O Si O O Si Si O O Si O O O Si Si O O O Si O Si O Si O O O O O Si Si Si O O Si Si O Si O Si O Si O O O Si O O O Si O O O Hf O O O Hf Hf Hf O O O Hf Hf O O O O O O O O O O O Hf O O Hf O Hf O Hf O O Hf Hf O O Hf O O Hf Hf Hf O O O O O Hf Hf Hf O O O O O O Hf O O O Hf Hf O O Hf Hf O O Ge O Ge O Ge O O O O O O Gd Gd O Ge O Ge O O O Ge O O", "tags": "10001101011011010100010001101011110100110100101110011000110110110010001012112222121121221212222111111221211221212112211222212111121221121112221211111111111111111111111", "positions_angstrom": [[10.486, 5.953, 12.786], [0.661, 9.747, 8.096], [6.392, 0.08, 5.831], [7.056, 6.276, 7.721], [6.691, 2.522, 11.832], [6.864, 4.273, 9.792], [3.548, 4.322, 8.343], [9.71, 10.23, 14.739], [1.014, 5.761, 5.473], [1.942, 9.23, 10.5], [2.55, 7.944, 14.636], [2.032, 4.522, 5.772], [2.366, 6.733, 11.334], [7.05, 9.808, 9.729], [0.21, 8.219, 5.978], [8.79, 2.187, 9.423], [8.786, 9.761, 6.821], [3.682, 5.417, 9.504], [6.623, 9.384, 8.245], [3.448, 2.837, 8.99], [7.683, 5.137, 8.652], [7.238, 8.866, 12.362], [4.848, 4.446, 7.374], [6.923, 8.059, 5.896], [3.56, 4.6, 5.12], [10.212, 6.233, 9.446], [4.887, 6.54, 11.624], [0.083, 6.417, 7.884], [1.554, 10.268, 9.337], [8.781, 2.547, 7.845], [8.63, 10.2, 9.763], [0.859, 3.503, 12.442], [1.328, 7.918, 11.174], [6.655, 10.438, 12.735], [0.452, 0.403, 5.718], [8.944, 3.912, 11.608], [10.4, 6.648, 6.274], [6.131, 1.59, 6.398], [0.39, 5.008, 10.28], [0.572, 0.892, 9.978], [1.228, 3.154, 5.323], [10.369, 4.648, 11.825], [7.602, 1.926, 6.958], [0.953, 1.858, 6.284], [0.089, 7.587, 10.221], [5.069, 4.354, 5.767], [8.634, 6.042, 9.601], [6.808, 8.63, 10.805], [6.923, 5.15, 12.319], [2.431, 1.623, 6.894], [10.278, 2.245, 7.338], [9.47, 0.998, 10.294], [7.35, 3.952, 11.347], [3.51, 1.493, 8.086], [5.62, 2.829, 5.447], [5.017, 1.381, 7.552], [5.921, 1.085, 11.754], [5.884, 6.25, 12.874], [8.871, 6.285, 5.788], [3.609, 5.75, 11.079], [1.663, 0.502, 12.948], [7.275, 6.494, 6.129], [8.807, 8.924, 12.532], [10.116, 2.517, 16.602], [2.263, 4.556, 7.384], [8.531, 4.134, 7.714], [6.107, 0.553, 10.233], [10.399, 9.663, 6.65], [6.222, 5.468, 5.374], [3.064, 0.186, 8.895], [3.408, 4.402, 11.951], [7.186, 9.444, 6.71], [4.429, 1.219, 20.065], [4.523, 10.024, 23.664], [6.08, 6.35, 18.04], [9.811, 7.911, 19.499], [9.759, 2.377, 21.662], [8.019, 7.584, 23.618], [8.025, 10.026, 23.667], [6.27, 3.625, 23.246], [6.343, 2.536, 19.632], [8.022, 0.966, 22.142], [1.052, 8.888, 19.423], [9.595, 1.428, 17.768], [4.52, 2.331, 23.614], [2.654, 2.411, 19.572], [4.525, 6.211, 22.141], [9.772, -0.153, 21.853], [10.349, 7.452, 15.207], [4.519, 4.774, 23.672], [3.658, 9.056, 17.222], [2.765, 2.371, 21.661], [1.025, 4.771, 23.676], [9.767, 7.625, 21.661], [6.274, -0.152, 21.849], [8.107, 1.209, 19.998], [2.671, 6.432, 18.075], [1.218, 9.79, 16.364], [3.063, 2.642, 16.36], [8.0, 6.502, 19.954], [1.043, 1.299, 19.964], [6.274, 8.876, 23.239], [6.268, 2.374, 21.658], [4.387, 5.335, 18.256], [8.02, 4.776, 23.676], [9.779, 2.503, 19.55], [2.556, 3.832, 17.948], [1.015, 2.329, 23.617], [9.769, 3.626, 23.251], [6.348, 7.754, 19.55], [6.274, 5.095, 21.857], [8.135, 9.004, 19.682], [8.022, 6.214, 22.146], [7.969, 3.639, 19.26], [6.21, 1.271, 18.147], [2.776, 8.873, 23.239], [1.026, 6.208, 22.144], [7.922, -0.064, 18.094], [9.321, 8.958, 17.489], [2.781, 7.62, 21.654], [8.014, 2.332, 23.619], [4.529, 7.582, 23.612], [9.773, 5.098, 21.864], [2.697, 7.868, 19.59], [4.522, 0.962, 22.139], [1.029, 5.214, 18.487], [1.068, 6.435, 20.095], [10.014, 6.463, 18.063], [1.988, 5.405, 14.4], [1.03, 7.579, 23.611], [6.273, 9.198, 18.129], [2.773, 5.093, 21.854], [9.773, 8.877, 23.244], [4.382, 8.988, 19.802], [4.471, 6.434, 20.021], [1.023, 10.02, 23.67], [10.348, 10.142, 12.933], [4.67, -0.125, 18.406], [3.295, 1.368, 17.814], [2.77, -0.155, 21.85], [1.021, 0.961, 22.144], [2.771, 3.624, 23.247], [3.536, 0.319, 15.067], [6.274, 7.623, 21.654], [2.76, 9.264, 15.759], [7.267, 4.774, 15.94], [1.06, 6.935, 14.023], [3.004, 2.76, 14.149], [3.171, 1.061, 13.493], [4.375, 1.152, 12.228], [5.815, 2.605, 14.702], [9.375, 1.057, 11.903], [10.102, 3.841, 17.63], [1.166, 2.364, 16.155], [6.54, 7.696, 13.234], [7.64, 1.342, 14.614], [8.12, 5.325, 17.823], [7.519, 0.083, 16.203], [5.814, 4.27, 15.207], [4.754, 3.729, 19.355], [2.272, 4.118, 13.25], [0.923, 3.771, 19.868], [5.171, 5.552, 14.139], [4.477, 4.227, 16.422], [10.191, 9.042, 15.996], [9.17, 2.625, 15.35], [0.909, 8.328, 12.694]]}, "run_times": ["melt and quench of 2 cells with the learned potential PET-MAD, 64 runs (167 atoms): 2,115 to 6,260 s each on 4 vCPUs (AMD EPYC, Intel Xeon).", "r²SCAN relaxation in VASP, 127 runs (167 atoms): 898 to 16,058 s each on 16 vCPUs (AMD EPYC, Intel Xeon).", "HSE06 single point in VASP, 4 runs (167 atoms): 1,691 to 2,529 s each on 16 vCPUs (AMD EPYC).", "r²SCAN relaxation in VASP, with no result as it passed its time limit: 24,004 s on 16 vCPUs (AMD EPYC)."]}